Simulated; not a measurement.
{"formula": "CsEuSiS4", "space_group": "P2_12_12_1", "property": "Bader charges", "method": {"name": "r²SCAN+rVV10, with Bader's analysis of the density", "program": "our DFT code", "known_error": "In our tests on over 100 crystals, our DFT code's and VASP's mean charges of an element differed by 0.01 e in the median, and by about 0.3 e at most, in perchlorates, where our DFT code's match a calculation with all the electrons."}, "notes": ["A Bader charge is not an oxidation state: in a salt it's usually smaller, and in an alloy it also counts how the atoms share the space.", "Our own script averages the atoms' charges, and gives any maximum of the density on a bond between two like atoms of a non-metal or metalloid to those atoms.", "The remaining notes are on the crystal's structure and ground state.", "r²SCAN puts Eu's filled 4f levels too high, which narrows the gap of a compound of divalent Eu or closes it, and its volume can be 5% too small. It also binds trivalent Eu too weakly, by about 0.6 eV for each Eu atom beyond its usual error, in our test against measurement.", "Beside the open 4f shell of trivalent Ce, Eu or Yb, the gap in r²SCAN+rVV10 usually opens at the 4f levels, and was 4 to 8 times too narrow in our tests on five oxides.", "r²SCAN+rVV10 can choose the wrong magnetic order, or give one to a crystal that really has none."], "caution": "The crystal's structure or ground state is in some doubt; see the notes after the results.", "structure": {"cell": {"a": 6.466, "b": 6.761, "c": 17.56}, "sites": [["Cs", "4a", -0.0094, 0.0098, 0.0324], ["Eu", "4a", 0.2118, 0.529, 0.7254], ["Si", "4a", 0.2152, 0.0192, 0.3357], ["S", "4a", 0.0432, 0.5169, 0.0915], ["S", "4a", 0.0674, 0.7514, 0.8569], ["S", "4a", 0.1116, 0.2467, 0.8468], ["S", "4a", 0.113, 0.0689, 0.2223]], "relaxed_in": "r²SCAN+rVV10", "starting_structure": "a measured one from the Crystallography Open Database"}, "values": {"mean_charges_e": {"Cs": 0.84, "Eu": 1.8, "Si": 2.71, "S": -1.34}, "mean_basin_volumes_Å3": {"Cs": 38.4, "Eu": 18.0, "Si": 5.4, "S": 32.4}}, "ground_state": {"method": "r²SCAN+rVV10", "program": "our DFT code", "energy_above_hull_meV_per_atom": 0, "magnetic_order": "ferromagnetic", "kind_of_order_is_decided_in_this_method": false}, "notes_on_the_results": {"notes": ["The remaining notes are on the crystal's structure and ground state.", "Learned potentials relaxed some other structures of this formula and put them higher, and DFT didn't calculate them, so one may still be lower.", "Its Eu has a moment of about 6 μB, which marks it as trivalent, or nearly so. The real trivalent ion has no moment in its ground state, since its orbital moment, which is left out here, cancels its spin. r²SCAN+rVV10 also puts its one empty majority-spin 4f level at or just above the Fermi level, which closes any real gap or makes it far too narrow.", "The magnetic order is undecided, since the lowest states are too close to rank with confidence."]}, "run_times": {"this_property": ["Our DFT code, r²SCAN+rVV10 single point with Bader charges (28 atoms, 64 k-points, spin-polarised): 3.3 min on 16 vCPUs (AMD EPYC)."]}}